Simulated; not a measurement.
{"formula": "V3Ir", "space_group": "Pm-3n", "property": "Bader charges", "method": {"name": "r²SCAN, with Bader's analysis of the density", "program": "our DFT code", "known_error": "In our tests on over 100 crystals, our DFT code's and VASP's mean charges of an element differed by 0.01 e in the median, and by about 0.3 e at most, in perchlorates, where our DFT code's match a calculation with all the electrons."}, "notes": ["A Bader charge is not an oxidation state: in a salt it's usually smaller, and in an alloy it also counts how the atoms share the space.", "Our own script averages the atoms' charges, and gives any maximum of the density on a bond between two like atoms of a non-metal or metalloid to those atoms.", "Electrons between the atoms, as in an electride, count as an atom's unless the density has a maximum there.", "The values leave out spin–orbit coupling."], "caution": "The crystal's structure or ground state is in some doubt; see the notes after the results.", "structure": {"cell": {"a": 4.756}, "sites": [["V", "6c", 0.25, 0, 0.5], ["Ir", "2a", 0, 0, 0]], "relaxed_in": "r²SCAN", "starting_structure": "a measured one from the Crystallography Open Database"}, "values": {"mean_charges_e": {"V": 0.81, "Ir": -2.42}, "mean_basin_volumes_Å3": {"V": 10.4, "Ir": 22.6}}, "ground_state": {"method": "r²SCAN", "program": "our DFT code", "energy_above_hull_meV_per_atom": 0, "magnetic_order": "none"}, "notes_on_the_results": {"notes": ["The remaining notes are on the crystal's structure and ground state.", "Learned potentials relaxed some other structures of this formula and put them higher, and DFT didn't calculate them, so one may still be lower."]}, "run_times": {"this_property": ["Our DFT code, r²SCAN single point with Bader charges (8 atoms, 864 k-points): 11 s on 4 vCPUs (AMD EPYC)."]}}